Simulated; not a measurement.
{"formula": "CoP3", "space_group": "Im-3", "property": "the bulk modulus, at the volume where the RPA's energy is least", "method": {"name": "the RPA on the bulk modulus, starting from the crystal as relaxed in r²SCAN", "program": "VASP 6.6.1; our DFT code", "by_quantity": ["bulk modulus: RPA"], "in_general": "Exact exchange plus correlation in the random-phase approximation (RPA), on r²SCAN's orbitals, at five volumes, without vibrations. The ground state's own method gives the curve's shape. Against measurements listed by Goldzak et al. (2022) and Levämäki et al. (2014), it missed on average by 2% for seven simple insulators, 4% for ten nonmagnetic transition metals and 7% for five soft metals. r²SCAN missed by 3, 8 and 6%. VASP gives the exchange and correlation energies, or our DFT code for a soft metal, and in a check the other repeats them. Our own scripts choose the cells, combine and extrapolate the runs, and fit the curve.", "caveats": ["The error is judged from the energies' scatter and their changes with the settings, and from the error of the volume, on which a modulus depends steeply. It leaves out the RPA's own error."]}, "notes": ["The error is judged from the energies' scatter and their changes with the settings, and from the error of the volume, on which a modulus depends steeply. It leaves out the RPA's own error. The calculations went as far as 27 k-points."], "values": {"bulk_modulus_by_the_RPA_in_GPa": 149}, "structure": {"cell": {"a": 7.69}, "sites": [["Co", "8c", 0.25, 0.25, 0.25], ["P", "24g", 0, 0.1455, 0.3479]], "relaxed_in": "r²SCAN", "starting_structure": "a measured one from the Crystallography Open Database"}, "notes_on_the_results": {"notes": ["VASP calculated the energy by the RPA, with exact exchange, on r²SCAN's orbitals, at 11.64, 12.86, 14.21, 15.71 and 17.36 Å³ per atom. At each volume, r²SCAN relaxed the atoms.", "Bulk modulus by the RPA: 149 ± 13 GPa, at zero pressure and without vibrations. That is at 14.31 Å³ per atom, where its energy is least.", "From the same cells r²SCAN gives 157 GPa, at its own 14.21 Å³ per atom. The two methods' own moduli differ by no more than the error, so this doesn't settle which is the larger.", "At those volumes the RPA's energy lies 341, 85, 0, 56 and 210 meV per atom above the lowest of them, and r²SCAN's figures are 331, 76, 0, 64 and 233.", "r²SCAN's curve is scaled and tilted to fit the RPA's energies, which scatter about it by 1.6 meV per atom. The symmetry is kept, so nothing here tests whether the crystal is stable."], "on_the_method": {"uncertainty_of_the_calculation": {"bulk modulus": "13 GPa"}}}, "run_times": {"this_calculation": ["Our DFT code, r²SCAN relaxation in a fixed cell, 5 runs (16 atoms, 8×8×8 k-mesh): from 15 s to 41 s (both of those: 3 steps) on 16 vCPUs, summing to 2.1 min."]}}